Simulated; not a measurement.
{"formula": "KAg2PS4", "space_group": "I-42m", "property": "orbital make-up of the electronic states", "method": {"name": "r²SCAN, with Löwdin's projections of the states", "program": "our DFT code", "known_error": "In our tests on 61 crystals, our DFT code and VASP agreed within 0.05 eV on a centre and 1 point on a share nine times in ten, but another choice of orbitals often changes a share by 10 to 60% of itself, and typically moves a centre by 0.1 eV, or by 0.3 for an early metal's d and 0.7 for a metal's p."}, "notes": ["Our DFT code projects the states on free atoms' orbitals, made orthogonal by Löwdin's method, and our own script averages over energy, so counts and shares are approximate.", "A shell's centre is the mean energy of the middle 80% of its filled states, over all its element's atoms, and its marks are the means around their 10% and 90% points. Its count includes its share of the bonds, so a formally empty shell has one too.", "Energies are from the valence-band top, and states are counted down to −12 eV, or −17 for K 3p, P 3p and S 3p. A shell may have gaps between its marks, so its centre is a mean and needn't be a level. Weight in a distant band can pull a mark far out, and the centre too.", "The shares of the highest filled and the lowest empty state are means over any states that are degenerate with them. Those within 0.3 eV can differ, since a flatter band nearby can outweigh that state.", "The remaining notes are on the crystal's structure and ground state.", "r²SCAN puts Cu's and Ag's filled d levels too high, so such a compound's gap is typically 0.6 to 1.1 eV too narrow, and can close."], "caution": "Some of these results are doubtful; see the notes after them.", "values": {"filled_shells": {"K 3p": {"electrons_per_atom": 6.0, "centre_eV": -13.74, "lower_mark_eV": -14.0, "upper_mark_eV": -13.4}, "Ag 4d": {"electrons_per_atom": 9.9, "centre_eV": -3.6, "lower_mark_eV": -4.8, "upper_mark_eV": -2.0}, "P 3p": {"electrons_per_atom": 2.8, "centre_eV": null, "lower_mark_eV": null, "upper_mark_eV": -4.5}, "S 3p": {"electrons_per_atom": 4.8, "centre_eV": -3.43, "lower_mark_eV": -6.7, "upper_mark_eV": -1.1}}, "shares_within_0.3_eV_of_the_valence_band_top_percent": {"S 3p": 70, "Ag 4d": 26, "P 3p": 1, "the rest": 3}, "shares_within_0.3_eV_of_the_conduction_band_bottom_percent": {"S 3p": 9, "Ag 4d": 1, "the rest": 90}, "shares_of_the_highest_filled_state_percent": {"S 3p": 72, "Ag 4d": 26, "the rest": 2}, "shares_of_the_lowest_empty_state_percent": {"S 3p": 4, "the rest": 95}}, "structure": {"cell": {"a": 6.632, "c": 8.247}, "sites": [["K", "2a", 0, 0, 0], ["Ag", "4d", 0, 0.5, 0.25], ["P", "2b", 0, 0, 0.5], ["S", "8i", 0.1813, 0.1813, 0.3601]], "relaxed_in": "r²SCAN", "starting_structure": "a measured one from the Crystallography Open Database"}, "ground_state": {"method": "r²SCAN", "program": "our DFT code", "energy_above_hull_meV_per_atom": 0, "magnetic_order": "none"}, "notes_on_the_results": {"notes": ["Part of P 3p lies far down, among the s bands, which pull its lower mark down to −13.9 eV, and can pull its centre too, which comes out at −8.55 eV, so neither is given as a value.", "The highest energy at which K 3p holds most of the states is −13.72 eV, with no empty range between that and the next filled states.", "The rest of the states lies in shells that aren't named, such as most elements' outer s, or in no orbital, as between the atoms. At the conduction-band bottom it is so large that the named shells are a poor description. Most metals' empty p shells aren't projected on, so their neighbours' counts and shares take in part of that weight."]}, "run_times": {"this_property": ["Our DFT code, r²SCAN single point with density of states (8 atoms, 6×6×6 k-mesh, 12×12×12 k-mesh for the density of states): 12 s on 16 vCPUs (AMD EPYC)."]}}